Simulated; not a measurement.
{"series": "Single impacts of Ar at 50 eV on Ru(0001), along the normal, aimed at point 1 of an evenly scattered sequence", "what_changes": "the surface's ending or coverage, and with it the atoms at the aim", "about": "These values are gathered from the members' own records, and the series may have further members that aren't given here. A pair of members is compared in the methods that have both. The methods disagree on it if two put it in opposite orders, each by more than any stated margin, and it's otherwise too close to tell if one is within that margin. Signs are counted likewise. A percentage is null where the mean size is within the margin. Agreement between methods doesn't show that they're right.", "quantities": [{"quantity": "the share of its energy that the projectile takes away, in %", "methods_and_checks": [{"for": ["bare Ru(0001)"], "about": "Each value is from one trajectory of a neutral atom into a slab at rest, by Born–Oppenheimer dynamics in VASP in the functional that is named. In r²SCAN this method passed our check against measured scattering and trapping of noble gases on Pt and W, which doesn't test damage or sputtering. The periodic cells are small, which can change what leaves and the damage. Such cells were tested against much larger ones with Ar, on a learned potential. Where either cell lost an atom off its top, both lost as many in about 70%. The counts of broken bonds differed by 28% of their mean. Bonds are judged by distance."}, {"for": ["bare Ru(0001), after adding 15.9 O per nm²"], "about": "Each value is from one trajectory of a neutral atom into a slab at rest, by Born–Oppenheimer dynamics in VASP in the functional that is named. It hasn't been checked against measurements. The periodic cells are small, which can change what leaves and the damage. Such cells were tested against much larger ones with Ar, on a learned potential. Where either cell lost an atom off its top, both lost as many in about 70%. The counts of broken bonds differed by 28% of their mean. Bonds are judged by distance."}], "members": [{"member": "bare Ru(0001)", "note": "In r²SCAN: The Ar is reflected, and keeps 16.86 eV (33.7% of its energy). Nothing else leaves within 583 fs. Once relaxed, atoms of the slab that have moved by over 1 Å: 2 Ru (the deepest began 2.0 Å beneath the host's top), of which 1 took a like atom's place. The furthest move is 2.34 Å. Bonds between its remaining atoms that are broken: 13 Ru–Ru. New ones: 4 Ru–Ru (2.64 to 3.02 Å).", "r²SCAN": 33.7}, {"member": "bare Ru(0001), after adding 15.9 O per nm²", "note": "In r²SCAN: The Ar is reflected, and keeps 8.97 eV (17.9% of its energy). Knocked off the top: O₂. Once relaxed, the slab's remaining atoms are within 0.2 Å of their places, and no bond between them is broken or new. Its own record lists a doubt.", "r²SCAN": 17.9}]}, {"quantity": "the projectile's greatest depth beneath the top layer of Ru atoms, in Å", "methods_and_checks": [{"for": ["bare Ru(0001)"], "about": "Each value is from one trajectory of a neutral atom into a slab at rest, by Born–Oppenheimer dynamics in VASP in the functional that is named. In r²SCAN this method passed our check against measured scattering and trapping of noble gases on Pt and W, which doesn't test damage or sputtering. That layer's height is the one above which the slab at rest has about one such atom per 30 Å²."}, {"for": ["bare Ru(0001), after adding 15.9 O per nm²"], "about": "Each value is from one trajectory of a neutral atom into a slab at rest, by Born–Oppenheimer dynamics in VASP in the functional that is named. It hasn't been checked against measurements. That layer's height is the one above which the slab at rest has about one such atom per 30 Å²."}], "members": [{"member": "bare Ru(0001)", "note": "Its highest Ru, which is bonded to 9 Ru, lies 0.0 Å above that layer, and its highest atom of any kind 0.0 Å.", "r²SCAN": -0.73}, {"member": "bare Ru(0001), after adding 15.9 O per nm²", "note": "Its highest Ru, which is bonded to 9 Ru and 3 O, lies 0.0 Å above that layer, and its highest atom of any kind 1.2 Å. Its own record lists a doubt.", "r²SCAN": -1.22}]}, {"quantity": "the greatest kinetic energy of any of the slab's atoms, in eV", "methods_and_checks": [{"for": ["bare Ru(0001)"], "about": "Each value is from one trajectory of a neutral atom into a slab at rest, by Born–Oppenheimer dynamics in VASP in the functional that is named. In r²SCAN this method passed our check against measured scattering and trapping of noble gases on Pt and W, which doesn't test damage or sputtering."}, {"for": ["bare Ru(0001), after adding 15.9 O per nm²"], "about": "Each value is from one trajectory of a neutral atom into a slab at rest, by Born–Oppenheimer dynamics in VASP in the functional that is named. It hasn't been checked against measurements."}], "members": [{"member": "bare Ru(0001)", "r²SCAN": 18.3}, {"member": "bare Ru(0001), after adding 15.9 O per nm²", "note": "Its own record lists a doubt.", "r²SCAN": 15.72}]}, {"quantity": "the potential energy at the step with the greatest force on the projectile, in eV", "methods_and_checks": ["Single points in VASP on structures from one r²SCAN trajectory for each member, counted from the slab at rest and the projectile far away. All the methods share those structures, and what an impact leaves is partly chance, so their agreement doesn't make a jump between members a trend. No such energy has been checked against a measurement."], "members": [{"member": "bare Ru(0001)", "r²SCAN": 27.86, "r²SCAN+rVV10": 27.64, "PBEsol": 26.86, "RPBE": 28.82}, {"member": "bare Ru(0001), after adding 15.9 O per nm²", "note": "Its own record lists a doubt.", "r²SCAN": 32.67, "r²SCAN+rVV10": 32.41, "PBEsol": 31.22, "RPBE": 33.74}], "agreement": {"margin": 0.2, "all methods": {"on_each_member's_sign": {"agree": 2, "disagree": 0}, "on_each_pair's_order": {"agree": 1, "disagree": 0}}, "r²SCAN+rVV10 against r²SCAN": {"on_each_member's_sign": {"agree": 2, "disagree": 0}, "on_each_pair's_order": {"agree": 1, "disagree": 0}, "mean_difference": -0.24, "mean_absolute_difference_as_percent_of_the_mean_size": 0.8, "mean_absolute_difference_in_changes_between_members_as_percent_of_their_mean_size": 0.8}, "PBEsol against r²SCAN": {"on_each_member's_sign": {"agree": 2, "disagree": 0}, "on_each_pair's_order": {"agree": 1, "disagree": 0}, "mean_difference": -1.23, "mean_absolute_difference_as_percent_of_the_mean_size": 4.0, "mean_absolute_difference_in_changes_between_members_as_percent_of_their_mean_size": 9.4}, "RPBE against r²SCAN": {"on_each_member's_sign": {"agree": 2, "disagree": 0}, "on_each_pair's_order": {"agree": 1, "disagree": 0}, "mean_difference": 1.02, "mean_absolute_difference_as_percent_of_the_mean_size": 3.4, "mean_absolute_difference_in_changes_between_members_as_percent_of_their_mean_size": 2.3}}}, {"quantity": "the lasting energy of the relaxed slab and of all that left it, in eV", "methods_and_checks": ["Single points in VASP on structures from one r²SCAN trajectory for each member, counted from the slab at rest and the projectile far away. All the methods share those structures, and what an impact leaves is partly chance, so their agreement doesn't make a jump between members a trend. No such energy has been checked against a measurement. The periodic cells are small, which can change what leaves and the damage. Such cells were tested against much larger ones with Ar, on a learned potential. Where either cell lost an atom off its top, both lost as many in about 70%. The counts of broken bonds differed by 28% of their mean. Bonds are judged by distance."], "members": [{"member": "bare Ru(0001)", "note": "One k-point couples the damage to its periodic images, so each method's value includes -0.15 eV, by which a shifted 2×2 mesh changes r²SCAN's on the same structures.", "r²SCAN": 3.77, "r²SCAN+rVV10": 3.98, "PBEsol": 4.18, "RPBE": 3.45}, {"member": "bare Ru(0001), after adding 15.9 O per nm²", "note": "One k-point couples the damage to its periodic images, so each method's value includes +0.17 eV, by which a shifted 2×2 mesh changes r²SCAN's on the same structures. Its own record lists a doubt.", "r²SCAN": 3.36, "r²SCAN+rVV10": 3.64, "PBEsol": 3.43, "RPBE": 2.04}], "agreement": {"margin": 0.3, "all methods": {"on_each_member's_sign": {"agree": 2, "disagree": 0}, "on_each_pair's_order": {"agree": 1, "disagree": 0}}, "r²SCAN+rVV10 against r²SCAN": {"on_each_member's_sign": {"agree": 2, "disagree": 0}, "on_each_pair's_order": {"agree": 1, "disagree": 0}, "mean_difference": 0.245, "mean_absolute_difference_as_percent_of_the_mean_size": 6.9, "mean_absolute_difference_in_changes_between_members_as_percent_of_their_mean_size": 17.1}, "PBEsol against r²SCAN": {"on_each_member's_sign": {"agree": 2, "disagree": 0}, "on_each_pair's_order": {"agree": 1, "disagree": 0}, "mean_difference": 0.24, "mean_absolute_difference_as_percent_of_the_mean_size": 6.7, "mean_absolute_difference_in_changes_between_members_as_percent_of_their_mean_size": 82.9}, "RPBE against r²SCAN": {"on_each_member's_sign": {"agree": 2, "disagree": 0}, "on_each_pair's_order": {"agree": 1, "disagree": 0}, "mean_difference": -0.82, "mean_absolute_difference_as_percent_of_the_mean_size": 23.0, "mean_absolute_difference_in_changes_between_members_as_percent_of_their_mean_size": 243.9}}}]}